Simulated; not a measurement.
{"formula": "Nd2(C2O4)3·6H2O", "space_group": "P-1", "property": "surface energy and band edges", "of": {"face": "(0 1 -1)", "termination": "half a plane of C2H4, with O at 0.56 Å beneath it as cut"}, "method": {"name": "r²SCAN+rVV10 on a slab, with HSE06 for the band edges that are marked so", "program": "our DFT code", "known_error": "In our tests on ten faces, ionisation energies were on average 0.4 eV off in HSE06 and 0.8 in r²SCAN, and up to 1.1 and 1.7 too low (MgO), and seven faces' affinities 0.3 and 0.4 eV off on average, and up to 0.9 and 1.2; the surface energy is untested."}, "notes": ["The band edges given are the crystal's own.", "Broken C–O and C–C bonds may be left dangling, and a face that rebonds can have a far lower energy and other band edges.", "The surface stress is rough: in our test on one face of a metal, it went from 0.8 to 1.9 N/m with the mesh and the thickness.", "The cut leaves half of one plane on each side, and a face that ends in a whole plane can have very different values.", "The cut breaks 3.2 C–O (1.26 Å) and 1.6 C–C (1.55 Å) bonds per nm², besides 6.4 H···O (1.81 to 1.91 Å) hydrogen bonds, for the two new faces together.", "The band edges leave out the 4f levels of Nd, which may really lie in the gap and set the ionisation energy or the affinity.", "The slab is bare and stoichiometric. A learned potential (PET-OMat) chose its cut and starting positions, from which r²SCAN+rVV10 relaxed it, with its middle held. A reconstruction may have been missed.", "The remaining notes are on the crystal's structure and ground state.", "Nd is calculated as trivalent, with its 4f electrons held in the core, so their moment and levels are left out. Its PAW file is pslibrary's, regenerated with an added f projector that was set by agreement with VASP.", "The gap in r²SCAN+rVV10 is usually too narrow, but the 4f levels that are left out, above all Pr's and Tb's, can really lie inside a wide gap, and make the real one narrower still."], "caution": "Some of these results are doubtful; see the notes after them.", "structure": {"cell": {"a": 5.965, "b": 7.493, "c": 8.815, "alpha": 98, "beta": 99.83, "gamma": 95.86}, "sites": [["Nd", "2i", 0.0082, 0.3133, 0.2929], ["H", "2i", 0.0399, 0.3614, 0.8784], ["H", "2i", 0.2107, 0.6868, 0.2167], ["H", "2i", 0.3567, 0.7418, 1.0107], ["H", "2i", 0.384, 0.9604, 0.2879], ["H", "2i", 0.4161, 0.0928, 0.7971], ["H", "2i", 0.4598, 0.6446, 0.8724], ["C", "2i", 0.0828, 0.0648, 0.9681], ["C", "2i", 0.1214, 0.9809, 0.4867], ["C", "2i", 0.4457, 0.5254, 0.5719], ["O", "2i", 0.0649, 0.6113, 0.2102], ["O", "2i", 0.133, 0.2247, 0.0401], ["O", "2i", 0.152, 0.0012, 0.8481], ["O", "2i", 0.2024, 0.8527, 0.5439], ["O", "2i", 0.2185, 0.0832, 0.4087], ["O", "2i", 0.2308, 0.4889, 0.5545], ["O", "2i", 0.3191, 0.6559, 0.9135], ["O", "2i", 0.4216, 0.4015, 0.3054], ["O", "2i", 0.4223, 0.8725, 0.2058]], "relaxed_in": "r²SCAN+rVV10", "starting_structure": "a measured one from the Crystallography Open Database", "slab": {"atoms": 114, "thickness_A": 18.3, "surface_cell": {"a": 5.96, "b": 10.75, "gamma": 77.8}}}, "values": {"surface_energy_J_per_m2": 0.79, "ionisation_energy_eV": 5.92, "electron_affinity_eV": 2.33, "ionisation_energy_hse06_eV": 6.74, "electron_affinity_hse06_eV": 1.82, "work_function_eV": 2.53, "gap_at_face_eV": 0.0, "tensile_surface_stress_averaged_over_directions_N_per_m": 0.7, "outer_atoms_move_out_from_slab_middle_A": {"H": {"least": -0.44, "greatest": -0.32}, "C": 0.22}}, "ground_state": {"method": "r²SCAN+rVV10", "program": "our DFT code", "energy_above_hull_meV_per_atom": 30, "magnetic_order_without_4f_moments": "none"}, "notes_on_the_results": {"notes": ["Relaxing forms new C–O bonds of 1.15 Å in place of severed ones.", "It moves O atoms by up to 2.3 Å, so the values are of a face that has rearranged, and may no longer end as it was cut.", "The face has states of its own at the Fermi level. Moments or a larger reconstruction could open a gap and lower the energy.", "HSE06 was run on a mesh that is coarse for a slab with no gap, so its band edges are less sure."]}, "run_times": {"this_property": ["The learned potential PET-OMat, first guess at the structure, which DFT may not use (38 atoms): 15 s on 4 vCPUs (Intel Xeon).", "The learned potential PET-OMat, screening and relaxations of candidate slabs, 4 runs: from 3.1 min (at most 128 atoms, 1 face) to 33 min (at most 128 atoms, 12 faces) on 16 vCPUs (AMD EPYC), summing to 55 min.", "Our DFT code, r²SCAN+rVV10 relaxation in a fixed cell, 8 runs (cell with vacuum): from 90 s (76 atoms, 9 k-points, 15 steps) to 8.4 min (76 atoms, 28 k-points, 16 steps) on 16 vCPUs (Intel Xeon), summing to 30 min.", "Our DFT code, r²SCAN+rVV10 single point, 12 runs: from 14 s (38 atoms, 45 k-points) to 5.0 min (114 atoms, 60 k-points, cell with vacuum) on 16 vCPUs (Intel Xeon), summing to 21 min.", "Our DFT code, r²SCAN+rVV10 single point with band energies, 3 runs: from 8 s (38 atoms, 20 k-points, bands at 1 k-point) to 3.4 min (190 atoms, 9 k-points, bands at 17 k-points, cell with vacuum) on 16 vCPUs (Intel Xeon), summing to 3.7 min.", "Our DFT code, HSE06 single point with band energies (38 atoms, 18 k-points, bands at 6 k-points): 3.5 min on 16 vCPUs (Intel Xeon).", "Our DFT code, HSE06 single point (114 atoms, 4 k-points, cell with vacuum): 35 min on 32 vCPUs (Intel Xeon).", "Our DFT code, HSE06 single point, 2 runs (76 atoms, cell with vacuum): 27 min (8 k-points) and 54 min (12 k-points) on 16 vCPUs.", "Together these used 70 vCPU-hours.", "These runs were for 3 cuts of its faces together."]}}